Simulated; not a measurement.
{"formula": "LiTi2O4", "space_group": "P2/m", "property": "relaxed structure and formation energy", "method": {"name": "r²SCAN+U (U = 1.4 eV on Ti)", "program": "dft", "known_error": "On oxides and halides with a U in our tests, it missed measured formation enthalpies by 0.03 eV per atom and volumes by 1% on average. Its competing phases and elements may have used one too. Put on one zero, their energies agreed within 0.13 meV per atom in nine of ten, but about one magnetic run in fifty ended in another state."}, "notes": ["A learned potential took the relaxation's first steps, and DFT finished it. No distortion of lower symmetry was looked for, except any that an order of spins or orbitals brings, so the crystal may be unstable against one.", "The hull is built from a list of measured and predicted phases of these elements, in the same method. Most of those were relaxed by a learned potential and then loosely by DFT, which in a few left the potential's cell as it was.", "The energies of the metals with a U, and of O₂, F₂ and Cl₂, each have a shift that is fitted to measured formation enthalpies.", "The states at the Fermi level are averaged over about 0.1 eV.", "A label such as Li1 counts that element's sites, in the structure's order.", "The crystal's structure is within 0.1 Å of space group C2/m.", "The formation energy is relative to bcc Li, Ti's fitted energy and O₂'s fitted energy.", "r²SCAN+U can choose the wrong magnetic order, or give one to a crystal that really has none.", "A U can give moments to a compound with one d electron that really has none, as it does the metal SrVO₃, and VO₂, whose ions really pair.", "With a U, an order of the d orbitals can distort a crystal far more than it really does."], "caution": "Some of these results are doubtful; see the notes after them.", "values": {"formation_energy_eV_per_atom": -3.071, "energy_above_hull_meV_per_atom": 2, "band_gap_eV": 0.0, "states_at_fermi_level_per_eV_per_atom": 0.06, "unenhanced_sommerfeld_coefficient_mJ_per_K2_per_mol_of_atoms": 0.15, "density_g_per_cm3": 3.69, "volume_Å3_per_atom": 10.73, "magnetic_order": "ferrimagnetic", "kind_of_order_is_decided_in_this_method": false, "net_moment_μB_per_formula_unit": 0.47, "dimensions_of_bonding": 3, "is_polar": false, "nearest_neighbours_Å": {"Ti–O": 1.97, "Li–O": 1.99}, "neighbours": {"Li1 and Li2": "4 O at 1.99 to 2.06 Å [LiO₄ tetrahedron]", "Ti1 and Ti4": "6 O at 2.00 to 2.07 Å [TiO₆ octahedron, angles 82 to 98°]", "Ti2, Ti3 and Ti5": "6 O at 1.97 to 2.02 Å [TiO₆ octahedron, angles 83 to 97°]", "O1, O2, O3, O4, O5 and O6": "3 Ti at 1.97 to 2.07 Å and 1 Li at 1.99 to 2.06 Å"}, "shortest_distances_of_other_pairs_Å": {"Ti–Ti": 2.93, "Li–Ti": 3.46, "Li–Li": 3.63}, "lowest_mixture_of_other_formulas": [{"formula": "Ti3O5", "space_group": "Cmc2_1", "share_of_atoms": 0.571, "formation_energy_eV_per_atom": -3.22, "structure_is_from": "our own calculations"}, {"formula": "Li2TiO3", "space_group": "C2/c", "share_of_atoms": 0.429, "formation_energy_eV_per_atom": -2.877, "structure_is_from": "the Materials Project"}], "energy_above_that_mixture_meV_per_atom": 2}, "measured": ["Measured at an unlisted temperature, in space group Fd-3m: a = 8.391 Å (Deschanvres et al., Materials Research Bulletin, 1971; COD 1001100). The relaxed volume is 1.7% larger. The relaxed crystal is less symmetric than the measured one: its cell's shape differs by strains of up to 0.9%, and its atoms are displaced by up to 0.08 Å. The measured crystal has half as many atoms in its primitive cell.", "The measured Debye temperature is 657 K, from the low-temperature heat capacity, on a polycrystal (Sun et al., arXiv:cond-mat/0407695, 2004).", "The measured highest Raman-active phonon that isn't an LO mode is 625 cm⁻¹, at 294 K, by Raman scattering, on a single-crystalline film (Chen et al., arXiv:1705.05568, 2017).", "The measured resistivity is about 500 μΩ cm, of which 71 to 166 μΩ cm is residual, at room temperature, by transport in a Hall bar, on an epitaxial film (Jin et al., Nature Communications, 2015).", "The measured electron–phonon coupling is 0.64, by McMillan's formula (quoted by Sun et al., arXiv:cond-mat/0407695, 2004).", "The measured superconducting critical temperature is 11.8 K, by heat capacity, on a polycrystal (Johnston et al., arXiv:cond-mat/9811411, 1998).", "The measured Sommerfeld coefficient is 19.15 mJ/K² per mole of formula units, from 8 to 20 K, from the heat capacity, on a polycrystal (Sun et al., arXiv:cond-mat/0407695, 2004).", "Measured on LiTi2O4 (Fd-3m): Sommerfeld coefficient 2.74 mJ/(K² mol of atoms) (from 8 to 20 K, from the heat capacity, on a polycrystal).", "Measured on LiTi2O4 (Fd-3m): volume 10.55 Å³/atom (diffraction)."], "structure": {"cell": {"a": 5.99, "b": 5.915, "c": 8.477, "beta": 90.53}, "sites": [["Li", "2m", 0.2448, 0, 0.3725], ["Li", "2n", 0.2529, 0.5, 0.1234], ["Ti", "1a", 0, 0, 0], ["Ti", "1d", 0.5, 0, 0], ["Ti", "1f", 0, 0.5, 0.5], ["Ti", "1h", 0.5, 0.5, 0.5], ["Ti", "4o", 0.2533, 0.2521, 0.7505], ["O", "2m", 0.0269, 0, 0.7656], ["O", "2m", 0.4809, 0, 0.767], ["O", "2n", 0.0235, 0.5, 0.7335], ["O", "2n", 0.4762, 0.5, 0.7391], ["O", "4o", 0.2452, 0.2748, 0.5146], ["O", "4o", 0.2582, 0.2298, 0.9821]], "relaxed_in": "r²SCAN+U (U = 1.4 eV on Ti)", "before_relaxation": {"source": "a measured one from the Crystallography Open Database", "space_group": "Fd-3m", "origin_choice": 2, "cell": {"a": 8.391}, "sites": [["Li", "8a", 0.125, 0.125, 0.125], ["Ti", "16d", 0.5, 0.5, 0.5], ["O", "32e", 0.265, 0.265, 0.265]]}}, "notes_on_the_results": {"notes": ["One compound that might be among its lowest competing phases, Li₅Ti₁₂O₂₄ (from the Materials Project, space group P3m1, with 123 atoms in its primitive cell), went uncalculated, so the energy above the hull may be too low.", "The crystal's relaxation began in space group Fd-3m with 14 atoms in the primitive cell, and didn't keep that symmetry.", "The Ti₃O₅ in the mixture lies 24 meV per atom below a measured form, which is in space group C2/m (COD 2310725).", "Another structure of this formula, one from the Materials Project in space group Imma, lies 1 meV per atom below the crystal, which counts as a tie, and has nearly the same volume.", "The magnetic order is undecided, since the runs disagree on how the lowest states rank.", "Against the structure on which the magnetic orders were first compared, the lowest one's relaxation strains the crystal by up to 2.0% and shifts atoms by up to 0.08 Å.", "Occupations of the d shells' natural orbitals, out of 1 for each spin, with U = 1.4 eV on Ti: Ti5, majority 0.48, 0.28, 0.27, 0.17, 0.15 and minority 0.27, 0.26, 0.14, 0.13 × 2; Ti3, majority 0.33, 0.29, 0.28, 0.22, 0.15 and minority 0.28 × 2, 0.15, 0.14, 0.13; Ti2, majority 0.30, 0.29, 0.26, 0.15 × 2 and minority 0.30, 0.28, 0.20, 0.15 × 2; Ti4, majority 0.77, 0.25, 0.24, 0.17, 0.13 and minority 0.23 × 2, 0.11, 0.10, 0.09. Other sites are left out.", "The electrons with a U may settle in several states, and this is the lowest that a search found in this cell. The orbitals with a U have less symmetry than the starting structure, and the atoms were free to follow.", "It has no gap, as the valence and conduction bands overlap, by at least 0.25 eV.", "The crystal comes out as a metal with its U, which suits insulators: a U favours moments, and an order of charges or orbitals that would open a gap can be missed."]}, "run_times": {"relaxation_and_ground_state": ["r²SCAN+U single point, 12 runs: from 5 s (14 atoms, 4×4×4 k-mesh, spin-polarised) to 16 s (28 atoms, 24 k-points, spin-polarised, light settings) on 4 vCPUs (AMD EPYC), summing to 2.2 min.", "r²SCAN+U single point, 9 runs (spin-polarised): from 9 s to 37 s (both of those: 28 atoms, 108 k-points, light settings) on 16 vCPUs (AMD EPYC), summing to 3.0 min.", "r²SCAN+U search for the lowest filling of the orbitals, 4 runs (spin-polarised, light settings): from 25 s (28 atoms, 8 k-points) to 3.0 min (14 atoms, 16 k-points) on 4 vCPUs (AMD EPYC), summing to 6.7 min.", "r²SCAN+U relaxation, 9 runs (spin-polarised): from 14 s (14 atoms, 7×7×7 k-mesh, 8 steps) to 3.4 min (28 atoms, 392 k-points, 10 steps) on 16 vCPUs (AMD EPYC), summing to 15 min.", "r²SCAN+U single point (28 atoms, 392 k-points, spin-polarised): 2.5 min on 16 vCPUs (AMD EPYC).", "r²SCAN+U single point (28 atoms, 24 k-points, spin-polarised, light settings): 38 s on 4 vCPUs (AMD EPYC).", "r²SCAN+U single point with band energies, 4 runs (28 atoms, 392 k-points, spin-polarised): from 44 s (bands at 25 k-points) to 78 s (bands at 224 k-points) on 16 vCPUs (AMD EPYC), summing to 3.6 min.", "Together these used 7.2 vCPU-hours."]}}